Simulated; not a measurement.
{"formula": "CsRbH2", "space_group": "P4/mmm", "property": "spin–orbit splittings at the band edges", "method": {"name": "r²SCAN with spin–orbit coupling", "program": "dft", "known_error": "In our tests on 11 semiconductors with no atom heavier than tellurium, r²SCAN's split-off energies were typically 5% under the measured ones (in Carrier and Wei, arXiv:cond-mat/0403409), while its gaps are usually too narrow, and its spin splittings have had only one test against measurement (Sakano et al., arXiv:1205.3005)."}, "notes": ["The bands, and so the gap, were made self-consistent with spin–orbit coupling, with no atom moved.", "The crystal has an inversion, which with time reversal keeps every level twofold, so no band's spins are split.", "The remaining notes are on the crystal's structure and ground state.", "The gap in r²SCAN+rVV10 is typically 20 to 30% too narrow, by our tests."], "values": {"r²SCAN_gap_without_the_coupling_eV": 2.45, "r²SCAN_gap_with_the_coupling_eV": 2.45, "valence_top_at": "R", "conduction_bottom_at": "R", "valence_spin_splitting_meV": 0, "valence_spin_splitting_coefficient_α_eV_Å": 0, "conduction_spin_splitting_meV": 0, "conduction_spin_splitting_coefficient_α_eV_Å": 0}, "structure": {"cell": {"a": 4.344, "c": 6.153}, "sites": [["Cs", "1a", 0, 0, 0], ["Rb", "1d", 0.5, 0.5, 0.5], ["H", "1b", 0, 0, 0.5], ["H", "1c", 0.5, 0.5, 0]], "relaxed_in": "r²SCAN+rVV10", "starting_structure": "a calculated one from the Open Quantum Materials Database"}, "ground_state": {"method": "r²SCAN+rVV10", "program": "dft", "energy_above_hull_meV_per_atom": 17, "magnetic_order": "none"}, "notes_on_the_results": {"notes": ["Without the coupling, neither edge is a threefold level that lies clear of the other bands, so no split-off energy is given."]}, "run_times": {"this_property": ["r²SCAN single point, 2 runs (4 atoms): 6 s (72 k-points) and 9 s (360 k-points) on 4 vCPUs (Intel Xeon).", "r²SCAN single point with band energies, 3 runs (4 atoms, 72 k-points): from 7 s (bands at 12 k-points) to 9 s (bands at 79 k-points) on 4 vCPUs (Intel Xeon), summing to 23 s.", "r²SCAN+SOC single point with band energies (4 atoms, 72 k-points, with a search for the band edges over many further k-points): 9 s on 16 vCPUs (AMD EPYC).", "Together these used 4.9 vCPU-minutes."]}}